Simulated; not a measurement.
{"formula": "CaF2", "space_group": "Fm-3m", "property": "band gap's change with temperature", "method": {"name": "the non-adiabatic theory of Allen, Heine and Cardona, with r²SCAN's electrons and harmonic phonons from displaced atoms in a supercell, and a learned potential's thermal expansion", "program": "VASP 6.6.1, with our DFT code for the Born charges, the electronic permittivity and the expansion's effect on the gap; UPET 0.3.1 for the learned potentials; phonopy 4.13.0 to test the phonons; and our own scripts for the force constants, the longest polar waves, Fröhlich's estimate and the expansion", "known_error": "In our tests on tetrahedral group IV, III–V and II–VI semiconductors, 12 slopes near 300 K were typically 12% off measurement, mostly too gentle, and 15 zero-point shifts 40% off (most against the values in Miglio et al., arXiv:2011.12765), mostly too large in size, but other crystals may err far more: in LiH the method missed nearly all of the gap's measured fall from 0 to 300 K."}, "notes": ["Each shift, and each change of the cell, is from the static crystal, whose atoms are at rest. A band edge's shift is positive upward in energy. The edges' wave vectors are the ground state's, and a real or warm crystal may order its valleys otherwise. Excitons, spin–orbit coupling and the phonons' anharmonicity are left out.", "The thermal expansion is by the quasi-harmonic approximation to first order, in the learned potential PET-OMAD, on a structure that the potential relaxed and DFT didn't. Its strains are put on the cell that is given, and DFT gives their effect on the gap.", "Such potentials' expansions are typically 10 to 20% off measurement, and sometimes far more.", "The phonons were calculated in one supercell, of 48 atoms and with one wave vector for its electrons, and interpolated to a mesh of 32×32×32, with a correction for longer polar waves.", "A broadening of the levels by 20 meV leaves the polar phonons' part of the slope unsure by about 20%, and usually too steep.", "Fröhlich's binding, αħω, is what the field of the polar phonons alone would give a carrier at its band edge, and is only for comparison. Its mass is the square of the mean of √m over directions and over the edge's bands, a polar phonon's energy from the edge.", "The gap at 300 K is the ground state's gap plus the shift, so it has that gap's error.", "The remaining notes are on the crystal's structure and ground state.", "The gap of a halide in r²SCAN is typically 25 to 35% too narrow, by our tests."], "caution": "Some of these results are doubtful; see the notes after them.", "structure": {"cell": {"a": 5.439}, "sites": [["Ca", "4a", 0, 0, 0], ["F", "8c", 0.25, 0.25, 0.25]], "relaxed_in": "r²SCAN", "starting_structure": "a measured one from the Crystallography Open Database"}, "values": {"slope_at_300_K_meV_per_K": -1.63, "zero_point_shift_meV": -794, "shift_at_300_K_meV": -1047, "change_from_0_to_300_K_meV": -253, "band_gap_at_300_K_in_r²SCAN_eV": 6.99, "by_vibrations_at_a_fixed_lattice": {"slope_at_300_K_meV_per_K": -1.28, "zero_point_shift_meV": -723, "shift_at_300_K_meV": -912}, "by_thermal_expansion": {"slope_at_300_K_meV_per_K": -0.35, "zero_point_shift_meV": -70, "shift_at_300_K_meV": -135}, "valence_edge_at_a_fixed_lattice": {"at": "X", "slope_at_300_K_meV_per_K": 0.78, "zero_point_shift_meV": 465, "shift_at_300_K_meV": 580}, "conduction_edge_at_a_fixed_lattice": {"at": "Γ", "slope_at_300_K_meV_per_K": -0.5, "zero_point_shift_meV": -259, "shift_at_300_K_meV": -332}, "frohlich_coupling": {"hole": 7.9, "electron": 3.5}, "frohlich_binding_meV": {"hole": 467, "electron": 211}, "frohlich_mass_m_e": {"hole": 2.8, "electron": 0.56}, "mean_electronic_permittivity": 2.2, "mean_static_permittivity": 6.9, "mean_polar_phonon_meV": 59, "mean_phonon_meV": 33, "rms_displacement_along_one_axis_pm": {"F": {"0 K": 6.0, "300 K": 9.0}, "Ca": {"0 K": 4.6, "300 K": 7.8}}, "volume_change_in_a_learned_potential_percent": {"0 K": 1.18, "300 K": 2.28}}, "measured": ["The measured band gap is 12.1 eV, at an unstated temperature, taken here to be of the form with space group Fm-3m (quoted by Osanloo et al., Nature Communications, 2021).", "Another published value of the band gap is 11.8 ± 0.1 eV, at 298 K, by two-photon excitation, on a single crystal, taken here to be of the form with space group Fm-3m (quoted by Rodnyi, Physics of the Solid State, 2024).", "A measured gap includes the effects of vibrations and of spin–orbit coupling, which usually narrow it, and an optical one is lower again by the exciton's binding. Where the gap is indirect, a value that isn't said to be direct or indirect may be the lowest direct gap.", "Measured: band gap 12.1 eV.", "Measured: band gap 11.6 eV (band edge from absorption shoulder above the 11.2 eV exciton peak, VUV optical spectroscopy).", "Measured: band gap 12.0 eV.", "Measured: electronic permittivity 2.04.", "Measured: electronic permittivity 2.045 (fluorite).", "Measured: static permittivity 6.8 (at 100 kHz).", "Measured: static permittivity 6.92 (single crystal, at about 100 Hz)."], "ground_state": {"method": "r²SCAN", "program": "our DFT code", "energy_above_hull_meV_per_atom": 0, "band_gap_eV": 8.03, "magnetic_order": "none"}, "notes_on_the_results": {"notes": ["A second learned potential, PET-MAD, gives its own expansion, likewise of a structure that it relaxed, which moves the gap by −49 meV at 0 K and −85 meV at 300 K, with a slope of −0.212 meV/K.", "Halving that mesh moves the shifts at 0 and 300 K by 4 and 7 meV, and the slope by 0.02 meV/K.", "A hole couples so strongly that it may well trap itself, which this theory leaves out.", "In VASP's runs for the vibrations, the gap between the wave vectors of the ground state's edges is 8.04 eV before any shift.", "The remaining notes are on the crystal's structure and ground state.", "Only estimates put some other structures of this formula higher, so one may still be lower. They rest partly on a stored DFT result in our DFT code's r²SCAN+rVV10, shifted by a fit to the scale of our DFT code's r²SCAN, and partly on a structure that a learned potential relaxed, and DFT didn't."]}, "run_times": {"this_property": ["Our DFT code, r²SCAN single point, 8 runs (3 atoms): from 1 s (6×6×6 k-mesh) to 2 s (1,024 k-points) on 4 vCPUs, summing to 11 s.", "Our DFT code, r²SCAN DFPT permittivity and Born charges with their ground state (3 atoms, 6×6×6 k-mesh): 3 s on 4 vCPUs (Intel Xeon).", "The learned potential PET-OMAD, relaxation, and quasi-harmonic phonons in supercells (3-atom unit cell): 33 s on 4 vCPUs (Intel Xeon).", "Our DFT code, r²SCAN single point with band energies, 7 runs (3 atoms, 6×6×6 k-mesh, bands at 32 k-points): 1 s each on 4 vCPUs (AMD EPYC), summing to 7 s.", "The learned potential PET-MAD, relaxation, and quasi-harmonic phonons in supercells (3-atom unit cell): 54 s on 4 vCPUs (Intel Xeon)."]}}